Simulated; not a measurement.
{"formula": "Mn3SnN", "space_group": "Pm-3m", "property": "magnetic ground state among collinear orders", "method": {"name": "r²SCAN", "program": "dft", "known_error": "On metals of V to Ni other than oxides and halides in our tests, it told rightly whether a magnet has a net moment or is an antiferromagnet in 82 of 96, made strong magnets' net moments 14% too large on average, and gave moments to 13 of 22 that have no magnetic order."}, "notes": ["The moments are spins alone, and a site's is that within a sphere whose radius is about 0.4 of its atom's shortest bond.", "The values with spin–orbit coupling rest on a further run, with no atom moved and the spins started along c. All the others leave it out.", "r²SCAN can give a metal moments that are too large, or that the real one lacks, and can choose the wrong order.", "r²SCAN's large moments on Mn made several metals' volumes over 5% too large in our tests."], "caution": "Some of these results are doubtful; see the notes after them.", "values": {"magnetic_order": "antiferromagnetic", "kind_of_order_is_decided_in_this_method": false, "net_moment_μB_per_formula_unit": 0.0, "site_moments_μB": {"Mn": [3.17, -3.17]}, "with_spin_orbit": {"sizes_of_spin_moments_μB": {"Mn": 3.17}}, "without_it_on_the_same_k_points": {"sizes_of_spin_moments_μB": {"Mn": 3.17}}, "list_of_orders": [{"order": "spins opposed in 2/3 of the Mn–Mn pairs at 2.90 Å and none of the bridged Mn–Mn pairs at 4.10 Å", "energy_meV_per_magnetic_atom": -189}, {"order": "the ground state's order (spins opposed in half of the Mn–Mn pairs at 2.90 Å and all of the bridged Mn–Mn pairs at 4.10 Å)", "energy_meV_per_magnetic_atom": -184}, {"order": "spins opposed in 2/3 of the Mn–Mn pairs at 2.90 Å and 1/3 of the bridged Mn–Mn pairs at 4.10 Å", "energy_meV_per_magnetic_atom": -122}, {"order": "parallel spins", "energy_meV_per_magnetic_atom": 0}]}, "measured": ["Measured: saturation moment per atom 0.396 μB (perovskite, ferromagnetic, per Mn atom)."], "structure": {"cell": {"a": 4.087}, "sites": [["Mn", "3c", 0, 0.5, 0.5], ["Sn", "1a", 0, 0, 0], ["N", "1b", 0.5, 0.5, 0.5]], "relaxed_in": "r²SCAN", "starting_structure": "a measured one from the Crystallography Open Database"}, "ground_state": {"method": "r²SCAN", "program": "dft", "energy_above_hull_meV_per_atom": 0}, "notes_on_the_results": {"notes": ["By their coarse meshes of k-points, the list's energies can be several meV off.", "The magnetic order is undecided, since the lowest states are too close to rank with confidence. One of them has a net moment of 3.6 μB per formula unit, and the values are for another. Spins are opposed in half of the Mn–Mn pairs at 2.89 Å and in all at 4.09 Å. The spins form alternating (111) layers, 2.4 Å apart. The pairs that N bridges at over 140° are Mn–N–Mn at 4.09 Å (180°), all opposed.", "This is the lowest state found from five collinear starts. The list's distances and energies, per Mn, are from rougher runs with fewer k-points, on the structure relaxed from parallel spins. With the two compared states relaxed and with the full k-points, this state lies 195 meV per Mn below parallel spins. The order that is lowest in the list ends 2.3 meV per Mn above this one. The list leaves out further states, from −48 up.", "By our own fit to the orders' energies, the Mn–Mn pairs at 2.90 Å favour opposed spins, yet this order has half of them parallel. So a non-collinear order, which this search leaves out, may be lower.", "In its magnetic order, a distortion strains the crystal by up to 2.7%, which is averaged out in the structure that is given."]}}